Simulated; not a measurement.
{"formula": "La2Cu3Zn", "space_group": "Fmmm", "property": "electric field gradients and quadrupole couplings", "method": {"name": "r²SCAN", "program": "dft", "known_error": "In our tests on 74 crystals, 83 quadrupole couplings of various elements lay typically 10% from the measured ones, and within 25% four times in five, though small ones can be far off."}, "notes": ["The gradients are for atoms at rest. Vzz is the tensor's principal value of largest size. A coupling is the size of eQVzz/h, for the isotope's tabulated quadrupole moment Q (Stone, IAEA, INDC(NDS)-0833, 2021). A site's number counts its element's sites in the structure's order."], "caution": "Some of these results are doubtful; see the notes after them.", "structure": {"cell": {"a": 7.734, "b": 8.72, "c": 15.088}, "sites": [["La", "8f", 0.25, 0.25, 0.25], ["La", "8g", 0.2443, 0, 0], ["Cu", "8i", 0, 0, 0.1662], ["Cu", "16m", 0, 0.2501, 0.0831], ["Zn", "8i", 0, 0, 0.3339]], "relaxed_in": "r²SCAN", "starting_structure": "a calculated one from the Alexandria database"}, "values": {"sites": {"La1": {"Vzz_1e21_V_per_m2": null}, "La2": {"Vzz_1e21_V_per_m2": null}, "Cu1": {"Vzz_1e21_V_per_m2": 5.91, "asymmetry": 0.09, "Vzz_axis": "along a", "isotope": "63Cu", "quadrupole_coupling_size_MHz": 31.5, "highest_NQR_line_MHz": 15.7}, "Cu2": {"Vzz_1e21_V_per_m2": 6.43, "asymmetry": 0.05, "Vzz_axis": "along a", "isotope": "63Cu", "quadrupole_coupling_size_MHz": 34.2, "highest_NQR_line_MHz": 17.1}, "Zn": {"Vzz_1e21_V_per_m2": 7.6, "asymmetry": 0.09, "isotope": "67Zn", "quadrupole_coupling_size_MHz": 22.4, "highest_NQR_line_MHz": 6.71}}}, "ground_state": {"method": "r²SCAN", "program": "dft", "energy_above_hull_meV_per_atom": 14, "magnetic_order": "none"}, "notes_on_the_results": {"notes": ["In 10²¹ V/m², Vzz comes out as −0.3 (asymmetry 0.40) at La1 and −0.11 (asymmetry 0.98) at La2. That isn't given as a value, since it changes much with the k-points.", "By Löwdin's projections, Cu1's d orbitals hold 9.73 electrons, and dxy + dx²−y² − (dxz + dyz)/2 − dz² is 0.00, with z along the axis of Vzz; Cu2's d orbitals hold 9.73 electrons, and dxy + dx²−y² − (dxz + dyz)/2 − dz² is 0.00, with z along the axis of Vzz. These counts move charge from anions to cations, so they compare only between sites with like neighbours, and to about 0.03 electron. A positive imbalance makes Vzz more positive, but uneven p orbitals, which aren't counted, often outweigh it.", "At Zn, a coarser mesh of k-points may change the gradient by up to a quarter, or by 0.04 × 10²¹ V/m² where it is small.", "Where the asymmetry is near 1, Vzz's sign and axis say little."]}, "run_times": {"this_property": ["r²SCAN single point with electric field gradients, 2 runs (12 atoms): 22 s (400 k-points) and 30 s (720 k-points) on 16 vCPUs.", "r²SCAN single point (12 atoms, 400 k-points): 21 s on 16 vCPUs (AMD EPYC).", "Together these used 19 vCPU-minutes."]}}